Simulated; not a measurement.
{"formula": "HgZn2Se3", "space_group": "Cc", "property": "surface energy and band edges", "of": {"face": "(1 1 0)", "terminations": ["Se, with Hg at 0.24 Å and Se at 1.12 Å beneath it as cut", "Hg, with Se at 0.22 Å and Zn at 0.96 Å beneath it as cut"]}, "method": {"name": "r²SCAN+rVV10 on a slab", "program": "dft"}, "notes": ["The cut breaks 6.0 Hg–Se (2.65 to 2.66 Å) and 4.0 Zn–Se (2.43 to 2.46 Å) bonds per nm², for the two new faces together.", "The slab's two sides differ, so its energy and stress are their means, and any pair of numbers is in the order of the terminations.", "The slab is bare and stoichiometric. A learned potential (PET-OMat) chose its cut.", "The values leave out spin–orbit coupling.", "The remaining notes are on the crystal's structure and ground state.", "Without spin–orbit coupling, a narrow gap in r²SCAN+rVV10 of a compound of Sb, Te, Hg or Tl can be too wide as well as too narrow.", "With spin–orbit coupling a gap in r²SCAN+rVV10 is usually too narrow, so it needn't be nearer the real one than the gap without."], "caution": "Some of these results are doubtful; see the notes after them.", "structure": {"cell": {"a": 7.094, "b": 12.335, "c": 7.073, "beta": 109.09}, "sites": [["Hg", "4a", 0, 0.0873, 0], ["Zn", "4a", 0.0025, 0.417, 0.0037], ["Zn", "4a", 0.0034, 0.2545, 0.5056], ["Se", "4a", 0.1055, 0.4184, 0.3698], ["Se", "4a", 0.1379, 0.2629, 0.8726], ["Se", "4a", 0.1405, 0.0947, 0.3961]], "relaxed_in": "r²SCAN+rVV10", "starting_structure": "a calculated one from the Alexandria database", "slab": {"atoms": 36, "thickness_A": 17.7, "surface_cell": {"a": 7.07, "b": 7.11, "gamma": 99.4}}}, "values": {"mean_surface_energy_J_per_m2": null, "ionisation_energy_eV": null, "electron_affinity_eV": null}, "ground_state": {"method": "r²SCAN+rVV10", "program": "dft", "energy_above_hull_meV_per_atom": 15, "magnetic_order": "none"}, "notes_on_the_results": {"notes": ["As cut, the slab has an electric field inside, from a polar cut or from charge that passes between its sides, and it wasn't relaxed. Another termination of this face needn't have one. Such a field tilts a slab's levels, and makes its energy depend on its thickness. So its figures are unreliable, and none is given as a value."], "on_the_method": {"known_error": "None applies, since it gives no value."}}, "run_times": {"this_property": ["The learned potential PET-OMat, first guess at the structure, which DFT may not use (12 atoms): 9 s on 4 vCPUs (AMD EPYC).", "The learned potential PET-OMat, screening and relaxations of candidate slabs, 4 runs (at most 128 atoms): from 47 s (1 face) to 4.0 min (14 faces) on 16 vCPUs, summing to 8.6 min.", "r²SCAN+rVV10 relaxation in a fixed cell, 6 runs (cell with vacuum): from 53 s (24 atoms, 16 k-points, 5 steps) to 5.5 min (96 atoms, 8 k-points, 4 steps) on 16 vCPUs (AMD EPYC), summing to 13 min.", "r²SCAN+rVV10 single point, 17 runs: from 19 s (12 atoms, 136 k-points) to 3.3 min (96 atoms, 8 k-points, cell with vacuum) on 16 vCPUs (AMD EPYC), summing to 27 min.", "r²SCAN+rVV10 single point, 3 runs: from 43 s (12 atoms, 96 k-points) to 63 s (24 atoms, 9 k-points, cell with vacuum) on 4 vCPUs (AMD EPYC), summing to 2.5 min.", "r²SCAN+rVV10 single point with band energies, 3 runs (cell with vacuum): from 2.1 min (36 atoms, 16 k-points, bands at 20 k-points) to 5.6 min (96 atoms, 9 k-points, bands at 12 k-points) on 16 vCPUs (AMD EPYC), summing to 13 min.", "r²SCAN+rVV10 single point with band energies (12 atoms, 4×4×4 k-mesh, bands at 1 k-point): 27 s on 4 vCPUs (AMD EPYC).", "HSE06 single point (12 atoms, 4×4×4 k-mesh): 26 s on 16 vCPUs (AMD EPYC).", "HSE06 single point, 2 runs (cell with vacuum): 12 min (24 atoms, 9 k-points) and 83 min (60 atoms, 3 k-points) on 16 vCPUs (AMD EPYC).", "HSE06 single point (60 atoms, 4 k-points, cell with vacuum): 60 min on 32 vCPUs (AMD EPYC).", "Together these used 74 vCPU-hours.", "These runs were for 5 cuts of its faces together."]}}